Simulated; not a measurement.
{"formula": "LaCoIrSi2", "space_group": "I-4m2", "property": "relaxed structure and formation energy", "method": {"name": "r²SCAN", "program": "dft", "known_error": "On alloys and other crystals with few anions or none in our tests, it missed measured formation enthalpies by 0.05 eV per atom and volumes by 1.5% on average. Its competing phases and elements may have used any of our builds. Put on one zero, their energies agreed within 0.13 meV per atom in nine of ten, but about one magnetic run in fifty ended in another state."}, "notes": ["A learned potential took the relaxation's first steps, and DFT finished it. No distortion of lower symmetry was looked for, except any that an order of spins or orbitals brings, so the crystal may be unstable against one.", "The values with spin–orbit coupling rest on a further run, with no atom moved. All the others leave it out.", "The hull is built from a list of measured and predicted phases of these elements, in the same method. Most of those were relaxed by a learned potential and then loosely by DFT, which in a few left the potential's cell as it was.", "In our tests the cohesive energies of 22 transition metals missed by 0.4 eV per atom on average, and a compound carries its elements' errors in proportion.", "The states at the Fermi level are averaged over about 0.1 eV.", "The formation energy is relative to double hcp La, ferromagnetic fcc Co (lower in r²SCAN than its usual form), fcc Ir and diamond Si.", "Our list of phases has no other structure of this formula, so none was compared.", "r²SCAN puts the magnetic metals Cr, Fe and Co too low in energy beside many of their compounds, so one that has been made can seem unstable, most of all where that element is among its competing phases. In our tests, the formation energies of CoSb, Co₂P, Zr₂Co, HfCo₂, FeGe, FeSi and Cr₃Si lay about 0.1 to 0.2 eV per atom above measured ones, but those of Pt's alloys with Cr or Fe (CrPt₃, FePt, FePt₃ and Fe₃Pt) lay about as far below."], "values": {"formation_energy_eV_per_atom": -0.885, "energy_above_hull_meV_per_atom": 3, "cohesive_energy_eV_per_atom": 5.91, "band_gap_eV": 0.0, "states_at_fermi_level_per_eV_per_atom": 0.35, "unenhanced_sommerfeld_coefficient_mJ_per_K2_per_mol_of_atoms": 0.82, "density_g_per_cm3": 8.76, "volume_Å3_per_atom": 16.93, "magnetic_order": "none", "formation_energy_with_spin_orbit_eV_per_atom": -0.882, "band_gap_with_spin_orbit_eV": 0.0, "states_at_fermi_level_with_spin_orbit_per_eV_per_atom": 0.35, "dimensions_of_bonding": 3, "is_polar": false, "nearest_neighbours_Å": {"Co–Si": 2.35, "Ir–Si": 2.35, "La–Si": 3.17}, "neighbours": {"La": "8 Si at 3.17 Å, 4 Co at 3.29 Å, 4 Ir at 3.29 Å and 4 La at 4.03 Å [2 more Si at 3.81 Å]", "Co": "4 Si at 2.35 Å, 4 Ir at 2.85 Å and 4 La at 3.29 Å", "Ir": "4 Si at 2.35 Å, 4 Co at 2.85 Å and 4 La at 3.29 Å", "Si": "2 Co at 2.35 Å, 2 Ir at 2.35 Å, 1 Si at 2.78 Å and 4 La at 3.17 Å"}, "lowest_mixture_of_other_formulas": [{"formula": "La2CoIr3Si4", "space_group": "P-4m2", "share_of_atoms": 0.5, "formation_energy_eV_per_atom": -1.007, "structure_is_by_analogy": true}, {"formula": "La2Co3IrSi4", "space_group": "P-4m2", "share_of_atoms": 0.5, "formation_energy_eV_per_atom": -0.77, "structure_is_by_analogy": true}], "energy_above_that_mixture_meV_per_atom": 3}, "structure": {"cell": {"a": 4.033, "c": 10.405}, "sites": [["La", "2a", 0, 0, 0], ["Co", "2c", 0, 0.5, 0.25], ["Ir", "2d", 0, 0.5, 0.75], ["Si", "4e", 0, 0, 0.3666]], "relaxed_in": "r²SCAN", "before_relaxation": {"source": "a calculated one from the Alexandria database", "space_group": "I-4m2", "cell": {"a": 4.059, "c": 10.336}, "sites": [["La", "2a", 0, 0, 0], ["Co", "2c", 0, 0.5, 0.25], ["Ir", "2d", 0, 0.5, 0.75], ["Si", "4e", 0, 0, 0.3692]]}}, "notes_on_the_results": {"notes": ["The relaxed crystal is itself among the listed phases, one from Alexandria.", "No lower state came from starting with parallel or opposed spins."]}, "run_times": {"relaxation_and_ground_state": ["The learned potential PET-OMat, first guess at the structure, which DFT may not use (5 atoms): 7 s on 4 vCPUs (Intel Xeon).", "r²SCAN single point, 10 runs: from 7 s (5 atoms, 400 k-points, light settings) to 28 s (10 atoms, 200 k-points, spin-polarised, light settings) on 4 vCPUs (AMD EPYC), summing to 2.0 min.", "r²SCAN single point (10 atoms, 288 k-points, spin-polarised, light settings): 23 s on 16 vCPUs (AMD EPYC).", "r²SCAN relaxation (5 atoms, 512 k-points, 6 steps): 17 s on 4 vCPUs (AMD EPYC).", "r²SCAN single point with band energies (5 atoms, 512 k-points, bands at 284 k-points): 17 s on 4 vCPUs (AMD EPYC).", "r²SCAN single point with density of states (5 atoms, 243 k-points, 1,944-point k-mesh for the density of states): 12 s on 4 vCPUs (AMD EPYC).", "r²SCAN+SOC single point with density of states (5 atoms, 243 k-points, 1,944-point k-mesh for the density of states): 12 s on 16 vCPUs (AMD EPYC).", "Together these used 21 vCPU-minutes."]}}